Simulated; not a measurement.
{"formula": "ZrF4", "space_group": "P2_1/c", "property": "point defect", "of": {"defect": "Al on Zr's site"}, "method": {"name": "HSE06 supercell at one k-point, with the atoms held where r²SCAN left them after a search in PBEsol, and corrected for its size", "program": "VASP 6.6.1, with our DFT code for the band gap and the permittivities, and pydefect 0.10.1 for the correction", "known_error": "Only two deep acceptors' levels were checked, which were 0.06 and 0.13 eV deeper than measured."}, "notes": ["Charges from +1 to −1 were calculated, in a supercell of 80 atoms whose images lie 10.1 Å apart. There, at one mean-value k-point, away from Γ, VASP relaxed twelve defect structures with PBEsol, and then, with r²SCAN, the best at each charge that the defect held. A relaxation stops, often at its first step in the second functional, once it is predicted to gain under 4 meV more in the first or 8 meV in the second, and that gain is counted. One that runs out of steps may have up to 50 meV left. The size correction (after Kumagai and Oba) uses a static permittivity of 8.7 to 12.4 by axis.", "Each charge's spin was chosen at a k-point that splits degenerate levels, and in PBEsol unless another came close there, so a higher one may be the true one. Only the nearest neighbours are listed, so longer bonds may be left out.", "The remaining notes are on the crystal's structure and ground state.", "The measured crystal that matches it was made under high pressure, and may be only metastable at normal pressure.", "The gap of a halide in r²SCAN is typically 25 to 35% too narrow, by our tests."], "caution": "Some of these results are doubtful; see the notes after them.", "values": {"host_band_gap_eV": 7.84, "stable_charges": null, "transition_levels": [{"charges": "+1/0", "above_valence_band_eV": null, "below_conduction_band_eV": null}, {"charges": "0/-1", "above_valence_band_eV": 2.32, "below_conduction_band_eV": 5.52}]}, "structure": {"cell": {"a": 5.589, "b": 5.602, "c": 7.98, "beta": 105.91}, "sites": [["Zr", "4e", 0.2117, 0.1666, 0.1698], ["F", "4e", 0.0053, 0.0399, 0.7086], ["F", "4e", 0.1414, 0.6578, 0.5213], ["F", "4e", 0.3131, 0.2405, 0.4522], ["F", "4e", 0.4827, 0.0423, 0.7348]], "relaxed_in": "r²SCAN", "starting_structure": "a measured one from the Crystallography Open Database"}, "ground_state": {"method": "r²SCAN", "program": "our DFT code", "energy_above_hull_meV_per_atom": 0, "magnetic_order": "none"}, "notes_on_the_results": {"notes": ["VASP then ran HSE06 on three of the defect's structures and on the perfect cell, with the atoms held. Those are the states that were stable in r²SCAN or might become so, and the hybrid hasn't tested any other charge. The valence-band top is the perfect cell's highest level, moved by r²SCAN's step from its k-point to the true top, and the gap of 7.8 eV is HSE06's by our DFT code.", "The study in r²SCAN has these doubts. At a charge of +1, but for the move of the valence-band top to HSE06's, holes are bound hardly more deeply than in the perfect crystal, if at all, and may lie on the host. So that charge isn't counted. Whether a charge more positive than 0 is stable isn't known, since that turns on an energy that this method can't give. The hybrid ran only on its structures, so a level beside a charge of +1 isn't settled here either.", "As the Fermi level rises through the gap, the defect's charge seems to go from +1 to 0, then −1. (+1/0) isn't settled, and came out 1.62 eV above the valence-band top and 6.22 eV below the conduction-band bottom. (0/−1) lies 2.32 eV above the valence-band top and 5.52 eV below the conduction-band bottom.", "Counting from the valence-band top, the study from r²SCAN's energies, in the same gap, has (+1/0) at 1.75 eV; (0/−1) at 2.41 eV. Not all of that study's levels are settled.", "At a charge of −1, it has 6 F at 1.82 to 1.94 Å, where Zr had 8 F at 2.04 to 2.21 Å (of which 2 F are now 2.67 to 2.78 Å away), and lies 0.4 Å off the site. At a charge of 0, with one unpaired electron and 94% of the atoms' spin on two F, it has 6 F at 1.79 to 1.90 Å, where Zr had 8 F at 2.04 to 2.21 Å (of which 2 F are now 2.80 to 3.07 Å away), and lies 0.6 Å off the site, and one F atom has moved 0.8 Å towards the defect's site. At a charge of +1, with two unpaired electrons and 92% of the atoms' spin on three F, it has 6 F at 1.76 to 1.87 Å, where Zr had 8 F at 2.04 to 2.21 Å (of which 2 F are now 2.96 to 3.09 Å away), and lies 0.7 Å off the site, and one F atom has moved 1.1 Å towards the defect's site.", "HSE06 often makes so wide a gap too narrow, by a few tenths of an eV or, in the widest, by over 2 eV, so levels may lie further from one edge or both than is given, and one just inside the true gap may be missed."]}, "run_times": {"this_property": ["Our DFT code, r²SCAN single point (20 atoms, 40 k-points): 8 s on 4 vCPUs (AMD EPYC).", "Our DFT code, HSE06 single point with band energies (20 atoms, 24 k-points, bands at 4 k-points): 82 s on 16 vCPUs (AMD EPYC).", "Our DFT code, r²SCAN single point with band energies (20 atoms, 90 k-points, bands at 4 k-points): 16 s on 4 vCPUs (AMD EPYC).", "Our DFT code, r²SCAN DFPT Γ-point phonons, permittivity and Born charges with their ground state (20 atoms, 40 k-points, further k-points of its own for the field's response): 41 s on 16 vCPUs (AMD EPYC).", "pydefect, finite-size charge corrections, 13 runs: 2 to 3 s each on 4 vCPUs (AMD EPYC), summing to 31 s.", "Its runs, timed or not, include those on the perfect crystal, and the semilocal search for the defect's structures."]}}